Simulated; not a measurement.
{"formula": "BaMgO2", "space_group": "P3_121", "property": "second-order optical susceptibility", "method": {"name": "r²SCAN perturbation theory to third order, for the electrons at low frequency with the ions held", "program": "The DFT code, with our own scripts for the figures over directions", "known_error": "In our tests on 17 crystals with gaps over 1.5 eV in r²SCAN, a main entry was typically 15% from the one measured with infrared light and at worst 3 times it, in NaNO₂, and small entries were far rougher."}, "notes": ["The response has local fields but no excitons, and keeps r²SCAN's own gap, which is about 3.8 eV on its k-mesh, though a mesh can miss the band edges.", "d is half of χ⁽²⁾, in Voigt's notation with x along a and z along c. Symmetry, and Kleinman's at low frequency, gives the entries that aren't listed, and all change sign in the inverted crystal.", "A powder's d is Kurtz and Perry's root mean square over orientations, which ignores phase matching. The largest d is a size, without its sign.", "Miller's ratio is the powder's d over the cube of the mean linear susceptibility.", "The remaining notes are on the crystal's structure and ground state.", "The gap in r²SCAN is typically 20 to 30% too narrow, by our tests."], "values": {"powder_d_pm_per_V": 1.74, "largest_d_with_pump_and_harmonic_polarised_alike_pm_per_V": 2.52, "light_polarised_for_that_d": "along a", "d_pm_per_V": {"d11": 2.52}, "refractive_indices_for_light_polarised": {"across c": 1.837, "along c": 1.858}, "miller_ratio_pm_per_V": 0.126}, "structure": {"cell": {"a": 5.901, "c": 6.753}, "sites": [["Ba", "3a", 0.3453, 0, "1/3"], ["Mg", "3b", 0.4248, 0, "5/6"], ["O", "6c", 0.1308, 0.702, 0.9599]], "relaxed_in": "r²SCAN", "starting_structure": "a calculated one from the Materials Project"}, "ground_state": {"method": "r²SCAN", "program": "dft", "energy_above_hull_meV_per_atom": 55, "magnetic_order": "none"}, "run_times": {"this_property": ["r²SCAN DFPT Raman tensors and χ⁽²⁾ with their ground state (12 atoms, 3×3×3 k-mesh, 4×4×4 k-mesh for the density and further k-points of its own for the field's response): 36 s on 16 vCPUs (AMD EPYC)."]}}